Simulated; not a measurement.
{"formula": "Cs3Mn2Br8", "space_group": "R-3m", "property": "magnetic ground state among collinear orders", "method": {"name": "r²SCAN+U+rVV10 (U = 1.7 eV on Mn)", "program": "dft", "known_error": "On oxides and halides with a U in our tests, it told rightly whether a magnet has a net moment or is an antiferromagnet in 158 of 184, missed measured ordered moments by 0.3 μB on average, and gave an order to 10 of 11 that really have none. Its competing phases and elements may have used any of our builds. Put on one zero, their energies agreed within 0.13 meV per atom in nine of ten, but about one magnetic run in fifty ended in another state."}, "notes": ["The moments are spins alone, and a site's is that within a sphere whose radius is about 0.4 of its atom's shortest bond.", "A label such as Br2 counts that element's sites, in the structure's order.", "The polarisation is averaged over about 0.1 eV."], "caution": "Some of these results are doubtful; see the notes after them.", "values": {"magnetic_order": "ferromagnetic", "kind_of_order_is_decided_in_this_method": false, "net_moment_μB_per_formula_unit": 9.0, "magnetisation_T": 0.22, "site_moments_μB": {"Mn": 4.24, "Br2": -0.04}, "spin_polarisation_at_fermi_level_percent": 100, "whole_band_gap_of_the_insulating_spin_eV": 4.78, "list_of_orders": [{"order": "parallel spins", "energy_meV_per_magnetic_atom": 0}, {"order": "spins opposed in none of the Mn–Mn pairs at 5.74 Å and all at 6.07 Å", "energy_meV_per_magnetic_atom": 0.2}, {"order": "spins opposed in all of the Mn–Mn pairs at 5.74 Å and none at 6.07 Å", "energy_meV_per_magnetic_atom": 0.2}, {"order": "spins opposed in all of the Mn–Mn pairs at 5.74 Å and all at 6.07 Å", "energy_meV_per_magnetic_atom": 0.4}]}, "structure": {"cell": {"a": 7.456, "c": 30.054}, "sites": [["Cs", "3a", 0, 0, 0], ["Cs", "6c", 0, 0, 0.2067], ["Mn", "6c", 0, 0, 0.4045], ["Br", "6c", 0, 0, 0.323], ["Br", "18h", 0.1593, 0.8407, 0.1039]], "relaxed_in": "r²SCAN+U+rVV10 (U = 1.7 eV on Mn)", "starting_structure": "a calculated one from the Alexandria database"}, "ground_state": {"method": "r²SCAN+U+rVV10", "program": "dft", "energy_above_hull_meV_per_atom": 81}, "notes_on_the_results": {"notes": ["By their coarse meshes of k-points, the list's energies can be several meV off.", "The magnetic order is undecided, since the lowest states are too close to rank with confidence. One of them has opposed spins and no net moment, and the values are for another.", "This is the lowest state found from 11 collinear starts. The list's distances and energies, per Mn, are from rougher runs with fewer k-points, on the structure relaxed from parallel spins. With the full k-points, and relaxed only where that promised a gain, the best other state lies 0.1 meV per Mn higher. The list leaves out further states, from +22 up.", "The Mn ions lie on a symmetry axis and, by a rough count from the net moment, may have their d level partly filled. Uniform strains that split it led to no clearly lower state, but no run started from a Jahn–Teller distortion that alternates from ion to ion. So r²SCAN+U+rVV10 could have missed a gap that needs such a distortion, or an order of the orbitals or charges.", "The electrons with a U may settle in several states, and this is the lowest that a search found in this cell.", "It is a half-metal, with its gap in the minority spin.", "The crystal comes out as a metal with its U, which suits insulators: a U favours moments, and an order of charges or orbitals that would open a gap can be missed."]}}